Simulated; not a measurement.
{"formula": "TaSi2", "space_group": "P6_222", "property": "optical response and colour of a metal", "method": {"name": "r²SCAN", "program": "dft", "known_error": "In our tests on 21 metals, its reflectance near 633 nm missed the measured one by 4 percentage points in the median, but by 19 to 28 in copper, TiN and AuAl₂, and in an earlier test by 38 in VN."}, "notes": ["The spectrum is that of independent particles, without local fields or spin–orbit coupling. The free electrons' damping isn't calculated, but taken as 0.1 eV. The transitions between bands are smeared by 0.1 eV, and their lifetimes, which would smooth peaks and dips, are left out.", "A reflectance is a flat surface's at normal incidence, and the colour is that of its mirror reflection in daylight. They and ε are means over polarisations. The film is free-standing and has that mean ε, and the sunlight is AM1.5G. The sphere is far smaller than the wavelength, and a value for a range is a mean over photon energy.", "The lowest plasmon is taken as the first energy at which ε₁ rises through zero with an ε₂ under 2, or under 5 if that zero is sharp. The strongest peak of energy loss can lie far higher. Over 8 eV ε₁ often grazes zero, so the plasmon can be many eV wide, and another zero could have counted. Its energy hasn't been tested against measurement."], "structure": {"cell": {"a": 4.78, "c": 6.555}, "sites": [["Ta", "3c", 0.5, 0, 0], ["Si", "6i", 0.1583, 0.3166, 0]], "relaxed_in": "r²SCAN", "starting_structure": "a calculated one from the Materials Project"}, "values": {"unscreened_plasma_energy_of_free_electrons_eV": 3.65, "least_unscreened_plasma_energy_over_polarisations_eV": 3.34, "polarisation_of_plasmon_and_onset": "along c", "lowest_plasmon_eV": 21.19, "interband_onset_eV": null, "reflectance_percent": {"450 nm": 54, "550 nm": 51, "633 nm": 46, "650 nm": 46}, "permittivity_at_633_nm": {"ε1": 20, "ε2": 15}, "interband_ε2": {"0.5 eV": 43, "0.75 eV": 12, "1 eV": 8.5, "1.25 eV": 13, "1.5 eV": 19, "2 eV": 15, "3 eV": 23, "5 eV": 19}, "colour_CIELAB": {"L*": 76, "a*": -2, "b*": -3, "C*": 4}, "sunlight_absorbed_by_an_opaque_piece_percent": 50, "daylight_through_a_10_nm_film_percent": 19, "width_of_hyperbolic_range_eV": 0.0, "absorption_of_a_small_sphere_in_water_um2_per_um3": {"400 to 700 nm": 6.5, "700 to 1350 nm": 3.4}, "mean_interband_ε2_from_800_to_2500_nm": 15}, "measured": ["Measured: plasma energy 2.6 eV (Drude fit to optical constants).", "Measured: plasma energy 3.45 eV (optical)."], "ground_state": {"method": "r²SCAN", "program": "dft", "energy_above_hull_meV_per_atom": 0, "magnetic_order": "none"}, "notes_on_the_results": {"notes": ["The free electrons' plasma energy is 3.65 eV (3.3 across c and 4.2 along c). The plasmon is given for light polarised along c, where the crystal conducts best. That polarisation's ε₁ first rises through zero at 0.85 eV, but with an ε₂ of 12 that is too damped to count as a plasmon. The lowest zero that is sharp, or has little loss, is the plasmon at 21.19 eV.", "Up to 8 eV, the mean ε₂ of the transitions between bands has local peaks of 47 at 0.4 eV, 19 at 1.6 eV and 27 at 2.7 eV. For light polarised along c, the ε₂ of the transitions between bands is already over 1 at 0.3 eV, the lowest energy that is looked at, so no onset is given. A clear window, in which it stays under 1 just above the plasmon, is looked for only where the plasmon lies under 5 eV.", "At 633 nm, depending on the polarisation, it reflects 47% across c and 44% along c, a contrast of 3 points.", "Between 0.5 and 5 eV, a small sphere of it in water absorbs with its most prominent peak at 0.83 eV, where its cross-section for each volume is 6.8 μm² per μm³ and ε is −1.8 + 13i for the polarisation that absorbs most. By 5 eV that cross-section has risen further, to 26. The sphere's plasmon needs ε₁ near −3.5 and a small ε₂.", "From 4.68 eV to 4.83 eV, ε₁ is negative for one polarisation and positive for another. But to count as hyperbolic it has to be larger in size than ε₂ in both, and no such range is 0.05 eV wide. Within that stretch it comes nearest at 4.76 eV, where ε is 0.86 + 18i across c and −0.74 + 23i along c."]}, "run_times": {"this_property": ["r²SCAN single point with independent-particle optics (9 atoms, 567 k-points, 56 empty bands): 14 min on 4 vCPUs (AMD EPYC)."]}}